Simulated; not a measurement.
{"formula": "LiSc2Ir", "space_group": "Fm-3m", "property": "plasma frequency and Fermi velocity", "method": {"name": "r²SCAN", "program": "The DFT code and BoltzTraP2 26.3.1", "known_error": "In our tests on 28 metals, its plasma frequencies missed the measured ones by 13% in the median and were mostly too high, most of all in the magnets Fe and FeSn, at 1.7 and 2.6 times the measured."}, "notes": ["BoltzTraP2 interpolated the bands from 104 irreducible k-points. The sums over the Fermi surface are at 300 K, without spin–orbit coupling. The plasma frequency is Drude's, unscreened. All electrons are taken to have one mean free path λ, which isn't calculated. Correlations that make electrons heavier are left out."], "values": {"plasma_frequency_eV": 4.01, "rms_fermi_velocity_1e5_m_per_s": 4.3, "resistivity_times_mean_free_path_1e-16_ohm_m2": 13.2}, "structure": {"cell": {"a": 6.519}, "sites": [["Li", "4a", 0, 0, 0], ["Sc", "8c", 0.25, 0.25, 0.25], ["Ir", "4b", 0.5, 0.5, 0.5]], "relaxed_in": "r²SCAN", "starting_structure": "a calculated one from the Materials Project"}, "ground_state": {"method": "r²SCAN", "program": "dft", "energy_above_hull_meV_per_atom": 0, "magnetic_order": "none"}, "notes_on_the_results": {"notes": ["On their own k-mesh, these sums have 0.58 states per eV and atom at the Fermi level."]}, "run_times": {"this_property": ["r²SCAN single point with band energies, 3 runs (4 atoms, 9×9×9 k-mesh): from 7 s (bands at 45 k-points) to 11 s (bands at 320 k-points) on 4 vCPUs (Intel Xeon), summing to 27 s.", "BoltzTraP2, band interpolation and Boltzmann transport, 2 runs (4 atoms, 2 bands): 5 s (104 irreducible k-points) and 7 s (45 irreducible k-points) on 4 vCPUs (Intel Xeon).", "Together these used 2.6 vCPU-minutes."]}}